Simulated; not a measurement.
{"material": "NiAl(110) on N-ended Ta₂N(11−21) (ε-Fe₂N structure)", "family": "metal films on conducting carbides and nitrides", "design": {"metal": "NiAl(110)", "substrate": "Ta2N(11-21):N"}, "interface": "NiAl(110) on N-ended Ta₂N(11−21) (ε-Fe₂N structure)", "metal_structure": "caesium chloride", "model": "A clean film on a clean face, at 0 K. It is strained to a common cell with at least six of its atoms to a layer, and never to a smaller one or a multiple of that, even where the two lattices match, so it usually meets the face at many different sites. The work of adhesion is the work to part them, or twice the metal's surface energy if that is less. The contact angle follows from it by the Young–Dupré equation.", "method": "r²SCAN+rVV10 with PAW at 450 eV, in the DFT code. The learned potential PET-MAD searched for the face's reconstruction and the film's placing, and DFT relaxed the lowest that it found, with the ceramic's lower half held and the film's outer layers rigid. There is no dipole correction. Each material's crystal and surface energy, and an insulator's band edges, were calculated once beforehand, and aren't among this design's timed runs.", "check_against_measurements": {"summary": "The work of adhesion was compared with published wetting, mostly read at second hand (Samsonov 1980, Xiao 1996, Nicholas 1998, Frage 2002, and others). Nearly all is of liquid drops, whose works were divided by 0.78, the median ratio of the liquids' measured tensions to the calculated surface energies. Only six pairs on these crystals were scored, too few for a verdict. Changes between Ag, Cu, Co and Ni on TiN were 0.89 J/m² off, against 1.68 for predicting none. The one change of substrate was 2.7 J/m² off, against a single doubtful angle for Co on ZrN, so the least change is supported only for a change of metal. On TiN and TiC, Ag, Cu, Co and Sn came out 0.5 to 1.2 J/m² too high. Pairs that reacted in the laboratory or were disputed were left out, though some are allowed here, such as Co on TiC. The angle was not scored, and the height is unchecked. Those six are all on the rock salt structure. Two that were found later, Cu on Mo₂C and Ag on Ti₂SnC, were missed by 0.1 and 0.2 J/m². The second was calculated to wet fully, so its value is just twice silver's surface energy. The other structures are unchecked, as are films of Sb, Bi and compounds.", "properties": {"work of adhesion": {"bar": "missed, with an error in a change of 1.30 J/m² where at most 0.45 was allowed, on 4 independent changes where 8 were needed", "least_change_taken_as_resolved": "1.5 J/m²"}}}, "known_limit": "The work to part is the strained film's, while the metal's surface energy is the unstrained one. The contact angle, the cap on the work of adhesion and any interface energy therefore mix the two, and may be biased where the strain changes the film's area by over 5%, as it does in this cell. The size of that bias wasn't calculated.", "warnings": ["This face's ending names its highest atoms, or an ionic crystal's highest cation, which needn't make up its whole outer plane.", "To fit the cell, the film is strained by over 7% in one direction, far more than a thick film would hold. The work to part is that strained film's, while the metal's surface energy, which sets the contact angle and caps the work of adhesion, is the unstrained one.", "The film is perfectly ordered, and none of its elements is let gather at a face. Its contact angle is only formal."], "work_of_adhesion_J_per_m2": 2.53, "work_to_part_J_per_m2": 2.53, "work_to_part_before_sides_relax_J_per_m2": 3.14, "work_to_part_by_PET_MAD_J_per_m2": 2.07, "given_back_as_sides_relax_J_per_m2": {"film": 0.19, "ceramic": 0.41}, "contact_angle_degrees": 75, "metal_surface_energy_J_per_m2": 2.0, "ceramic_surface_energy_mean_of_both_faces_J_per_m2": 2.89, "first_layer_above_highest_ceramic_atom_angstrom": 1.37, "first_layer_to_nearest_ceramic_atom": {"Al–Ta": {"least_angstrom": 2.77, "mean_angstrom": 2.88, "film_atoms": 8, "film_atoms_near_the_least": 8, "near_means_within_angstrom": 0.35}, "Al–N": {"least_angstrom": 1.91, "mean_angstrom": 2.27, "film_atoms": 8, "film_atoms_near_the_least": 4, "near_means_within_angstrom": 0.35}, "Ni–Ta": {"least_angstrom": 2.58, "mean_angstrom": 2.69, "film_atoms": 8, "film_atoms_near_the_least": 8, "near_means_within_angstrom": 0.35}, "Ni–N": {"least_angstrom": 1.96, "mean_angstrom": 2.42, "film_atoms": 8, "film_atoms_near_the_least": 4, "near_means_within_angstrom": 0.35}}, "in_the_top_angstrom_of_a_cell_of_the_bare_face": "4 N and 3 Ta", "area_angstrom2": 102.1, "film_principal_strains": [0.0783, 0.0253], "angle_as_laid_between_film_shortest_in_plane_bond_and_face_shortest_repeat_degrees": 9.6, "k_mesh": [4, 2, 1], "crystals": ["Ta₂N is indexed in P-31m, with a = 5.279 Å, c = 4.921 Å, as DFT relaxed it. It started from the Materials Project's entry mp-1079438, which PET-MAD relaxed first.", "NiAl is indexed in Pm-3m, with a = 2.857 Å, as DFT relaxed it. It started from the Crystallography Open Database's entry 9008802, which PET-MAD relaxed first."], "structure_relaxed_by_PET_MAD": {"cell_angstrom": [[7.217, 0.0, 0.0], [2.849, 14.149, 0.0], [0.0, 0.0, 26.661]], "elements": ["Ta", "Ta", "Ta", "Ta", "Ta", "Ta", "N", "N", "Ta", "Ta", "Ta", "Ta", "Ta", "Ta", "N", "N", "N", "N", "Ta", "Ta", "Ta", "Ta", "Ta", "Ta", "N", "N", "Ta", "Ta", "Ta", "Ta", "Ta", "Ta", "N", "N", "N", "N", "Ta", "Ta", "Ta", "Ta", "Ta", "Ta", "N", "N", "Ta", "Ta", "Ta", "Ta", "Ta", "Ta", "N", "N", "N", "N", "Ta", "Ta", "Ta", "Ta", "Ta", "Ta", "N", "N", "Ta", "Ta", "Ta", "Ta", "Ta", "Ta", "N", "N", "N", "N", "Al", "Al", "Al", "Al", "Al", "Al", "Al", "Al", "Ni", "Ni", "Ni", "Ni", "Ni", "Ni", "Ni", "Ni", "Al", "Al", "Al", "Al", "Al", "Al", "Al", "Al", "Ni", "Ni", "Ni", "Ni", "Ni", "Ni", "Ni", "Ni", "Al", "Al", "Al", "Al", "Al", "Al", "Al", "Al", "Ni", "Ni", "Ni", "Ni", "Ni", "Ni", "Ni", "Ni", "Al", "Al", "Al", "Al", "Al", "Al", "Al", "Al", "Ni", "Ni", "Ni", "Ni", "Ni", "Ni", "Ni", "Ni"], "positions_angstrom": [[5.106, 4.09, 5.674], [6.53, 11.165, 5.674], [3.019, 6.564, 5.656], [4.444, 13.639, 5.656], [6.937, 1.785, 5.663], [8.361, 8.86, 5.663], [1.862, 1.575, 5.519], [3.287, 8.65, 5.519], [2.045, 3.654, 5.948], [3.469, 10.729, 5.948], [3.994, 1.327, 5.938], [5.418, 8.402, 5.938], [7.42, 6.055, 5.875], [8.844, 13.13, 5.875], [7.181, 3.943, 5.5], [8.605, 11.017, 5.5], [3.555, 4.91, 6.831], [4.979, 11.984, 6.831], [1.729, 1.43, 7.822], [3.154, 8.504, 7.822], [7.042, 3.779, 7.852], [8.466, 10.854, 7.852], [5.095, 6.152, 7.803], [6.52, 13.227, 7.803], [7.208, 5.921, 7.96], [8.632, 12.996, 7.96], [5.968, 0.986, 8.215], [7.393, 8.061, 8.215], [2.098, 5.686, 8.199], [3.522, 12.761, 8.199], [4.06, 3.332, 8.212], [5.484, 10.407, 8.212], [3.608, 6.893, 9.187], [5.033, 13.968, 9.187], [7.47, 2.177, 9.187], [8.894, 9.252, 9.187], [7.073, 5.786, 10.141], [8.479, 12.851, 10.151], [3.646, 1.091, 10.199], [5.08, 8.158, 10.182], [1.693, 3.392, 10.203], [3.143, 10.465, 10.204], [3.816, 3.177, 10.422], [5.276, 10.246, 10.405], [4.077, 5.27, 10.496], [5.551, 12.34, 10.467], [5.949, 2.866, 10.603], [7.42, 9.937, 10.612], [0.656, 0.521, 10.48], [2.1, 7.599, 10.526], [7.547, 4.162, 13.746], [9.064, 11.258, 13.781], [5.637, 6.566, 11.488], [7.062, 13.664, 11.508], [3.589, 2.956, 12.624], [5.117, 10.057, 12.591], [1.715, 5.327, 12.724], [3.211, 12.398, 12.666], [5.7, 0.597, 12.602], [7.157, 7.662, 12.526], [0.563, 0.349, 12.528], [2.036, 7.442, 12.7], [0.78, 2.427, 12.786], [2.311, 9.54, 12.81], [2.599, 0.088, 12.847], [4.122, 7.162, 12.878], [5.956, 4.855, 12.746], [7.404, 11.955, 12.817], [4.089, 1.332, 13.764], [5.61, 8.395, 13.704], [3.82, 5.062, 12.66], [5.279, 12.152, 12.542], [11.285, 5.22, 15.034], [8.932, 1.672, 15.28], [11.471, 10.908, 15.236], [9.073, 7.356, 14.987], [13.74, 3.497, 15.24], [14.105, 14.162, 15.214], [9.173, 12.597, 15.21], [13.891, 9.106, 15.125], [13.79, 6.313, 15.102], [11.433, 2.716, 15.233], [13.844, 11.58, 15.328], [11.336, 8.519, 15.072], [9.042, 4.081, 15.064], [6.51, 1.005, 15.275], [11.615, 13.354, 15.299], [8.988, 9.923, 15.327], [12.594, 7.2, 17.076], [10.14, 3.615, 17.162], [12.763, 12.485, 17.245], [10.248, 8.95, 17.178], [7.781, 5.393, 17.076], [12.489, 1.848, 17.216], [10.451, 14.253, 17.228], [15.093, 10.737, 17.239], [12.541, 4.569, 17.084], [10.083, 0.919, 17.208], [12.674, 9.798, 17.148], [10.178, 6.282, 17.089], [7.728, 2.765, 17.183], [15.228, 13.375, 17.186], [10.298, 11.648, 17.192], [7.821, 8.01, 17.038], [11.365, 5.404, 19.141], [8.849, 1.866, 19.141], [11.532, 10.71, 19.141], [9.015, 7.172, 19.141], [13.716, 3.635, 19.141], [14.048, 14.247, 19.141], [9.182, 12.478, 19.141], [13.882, 8.941, 19.141], [13.799, 6.288, 19.141], [11.282, 2.75, 19.141], [13.965, 11.594, 19.141], [11.449, 8.056, 19.141], [8.932, 4.519, 19.141], [6.416, 0.982, 19.141], [11.615, 13.362, 19.141], [9.098, 9.825, 19.141], [12.624, 7.172, 21.161], [10.107, 3.635, 21.161], [12.79, 12.478, 21.161], [10.274, 8.941, 21.161], [7.757, 5.404, 21.161], [12.457, 1.866, 21.161], [10.44, 14.247, 21.161], [15.14, 10.71, 21.161], [12.54, 4.519, 21.161], [10.024, 0.982, 21.161], [12.707, 9.825, 21.161], [10.19, 6.288, 21.161], [7.674, 2.75, 21.161], [15.223, 13.362, 21.161], [10.357, 11.594, 21.161], [7.84, 8.056, 21.161]]}, "structure_relaxed_by_DFT": {"cell_angstrom": [[7.217, 0.0, 0.0], [2.849, 14.149, 0.0], [0.0, 0.0, 26.661]], "elements": ["Ta", "Ta", "Ta", "Ta", "Ta", "Ta", "N", "N", "Ta", "Ta", "Ta", "Ta", "Ta", "Ta", "N", "N", "N", "N", "Ta", "Ta", "Ta", "Ta", "Ta", "Ta", "N", "N", "Ta", "Ta", "Ta", "Ta", "Ta", "Ta", "N", "N", "N", "N", "Ta", "Ta", "Ta", "Ta", "Ta", "Ta", "N", "N", "Ta", "Ta", "Ta", "Ta", "Ta", "Ta", "N", "N", "N", "N", "Ta", "Ta", "Ta", "Ta", "Ta", "Ta", "N", "N", "Ta", "Ta", "Ta", "Ta", "Ta", "Ta", "N", "N", "N", "N", "Al", "Al", "Al", "Al", "Al", "Al", "Al", "Al", "Ni", "Ni", "Ni", "Ni", "Ni", "Ni", "Ni", "Ni", "Al", "Al", "Al", "Al", "Al", "Al", "Al", "Al", "Ni", "Ni", "Ni", "Ni", "Ni", "Ni", "Ni", "Ni", "Al", "Al", "Al", "Al", "Al", "Al", "Al", "Al", "Ni", "Ni", "Ni", "Ni", "Ni", "Ni", "Ni", "Ni", "Al", "Al", "Al", "Al", "Al", "Al", "Al", "Al", "Ni", "Ni", "Ni", "Ni", "Ni", "Ni", "Ni", "Ni"], "positions_angstrom": [[5.106, 4.09, 5.674], [6.53, 11.165, 5.674], [3.019, 6.564, 5.656], [4.444, 13.639, 5.656], [6.937, 1.785, 5.663], [8.361, 8.86, 5.663], [1.862, 1.575, 5.519], [3.287, 8.65, 5.519], [2.045, 3.654, 5.948], [3.469, 10.729, 5.948], [3.994, 1.327, 5.938], [5.418, 8.402, 5.938], [7.42, 6.055, 5.875], [8.844, 13.13, 5.875], [7.181, 3.943, 5.5], [8.605, 11.017, 5.5], [3.555, 4.91, 6.831], [4.979, 11.984, 6.831], [1.729, 1.43, 7.822], [3.154, 8.504, 7.822], [7.042, 3.779, 7.852], [8.466, 10.854, 7.852], [5.095, 6.152, 7.803], [6.52, 13.227, 7.803], [7.208, 5.921, 7.96], [8.632, 12.996, 7.96], [5.968, 0.986, 8.215], [7.393, 8.061, 8.215], [2.098, 5.686, 8.199], [3.522, 12.761, 8.199], [4.06, 3.332, 8.212], [5.484, 10.407, 8.212], [3.608, 6.893, 9.187], [5.033, 13.968, 9.187], [7.47, 2.177, 9.187], [8.894, 9.252, 9.187], [7.056, 5.766, 10.136], [8.472, 12.873, 10.134], [3.663, 1.082, 10.202], [5.094, 8.155, 10.187], [1.705, 3.388, 10.191], [3.157, 10.475, 10.187], [3.82, 3.177, 10.436], [5.275, 10.25, 10.422], [4.074, 5.276, 10.504], [5.554, 12.35, 10.492], [5.953, 2.877, 10.58], [7.416, 9.956, 10.581], [0.672, 0.528, 10.505], [2.116, 7.612, 10.531], [7.56, 4.204, 13.759], [9.085, 11.275, 13.798], [5.646, 6.578, 11.484], [7.072, 13.656, 11.502], [3.61, 2.966, 12.639], [5.136, 10.07, 12.609], [1.729, 5.37, 12.703], [3.24, 12.412, 12.685], [5.695, 0.625, 12.597], [7.139, 7.71, 12.501], [0.573, 0.345, 12.56], [2.042, 7.453, 12.686], [0.754, 2.446, 12.761], [2.314, 9.554, 12.791], [2.605, 0.121, 12.835], [4.127, 7.179, 12.866], [5.964, 4.848, 12.714], [7.42, 11.923, 12.788], [4.095, 1.336, 13.768], [5.622, 8.388, 13.738], [3.812, 5.077, 12.631], [5.295, 12.178, 12.554], [11.295, 5.253, 15.033], [8.914, 1.707, 15.255], [11.478, 10.922, 15.187], [9.077, 7.358, 15.011], [13.722, 3.528, 15.226], [14.099, 14.162, 15.201], [9.174, 12.647, 15.191], [13.912, 9.116, 15.144], [13.782, 6.395, 15.043], [11.415, 2.746, 15.212], [13.843, 11.58, 15.281], [11.341, 8.502, 15.083], [9.052, 4.116, 15.025], [6.51, 1.061, 15.256], [11.612, 13.385, 15.243], [9.006, 9.922, 15.29], [12.582, 7.221, 17.041], [10.147, 3.648, 17.119], [12.758, 12.499, 17.186], [10.237, 8.964, 17.144], [7.783, 5.42, 17.017], [12.483, 1.872, 17.177], [10.454, 14.271, 17.178], [15.1, 10.752, 17.189], [12.556, 4.629, 17.058], [10.077, 0.941, 17.164], [12.66, 9.823, 17.115], [10.178, 6.299, 17.068], [7.731, 2.805, 17.137], [15.225, 13.386, 17.146], [10.31, 11.669, 17.141], [7.819, 8.01, 17.033], [11.359, 5.416, 19.083], [8.843, 1.879, 19.083], [11.525, 10.722, 19.083], [9.009, 7.185, 19.083], [13.709, 3.648, 19.083], [14.042, 14.26, 19.083], [9.175, 12.491, 19.083], [13.875, 8.954, 19.083], [13.792, 6.3, 19.083], [11.276, 2.763, 19.083], [13.958, 11.607, 19.083], [11.442, 8.069, 19.083], [8.926, 4.532, 19.083], [6.409, 0.994, 19.083], [11.608, 13.375, 19.083], [9.092, 9.838, 19.083], [12.617, 7.185, 21.103], [10.101, 3.648, 21.103], [12.784, 12.491, 21.103], [10.267, 8.954, 21.103], [7.751, 5.416, 21.103], [12.451, 1.879, 21.103], [10.433, 14.26, 21.103], [15.134, 10.722, 21.103], [12.534, 4.532, 21.103], [10.018, 0.994, 21.103], [12.7, 9.838, 21.103], [10.184, 6.3, 21.103], [7.668, 2.763, 21.103], [15.217, 13.375, 21.103], [10.35, 11.606, 21.103], [7.834, 8.069, 21.103]]}, "run_times": ["search of a film's placings with PET-MAD (136 atoms): 110 s on 16 vCPUs (AMD EPYC).", "r²SCAN+rVV10 relaxation of a slab, 5 runs (64 to 136 atoms): 48 to 464 s each on 16 vCPUs (AMD EPYC, Intel Xeon)."]}